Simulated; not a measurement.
{"material": "amorphous Si₆₃C₂₃H₁₄ at 2.222 g/cm³", "family": "covalent amorphous films", "design": {"base": "Si", "second": "H", "second_percent": 14, "third": "C", "third_percent": 23, "fourth": null, "fourth_percent": 0, "packing": 94}, "nominal_atomic_percent": {"C": 23.0, "H": 14.0, "Si": 63.0}, "method": "One cell of this glass, which learned potentials quenched from the melt and DFT then relaxed. One cell's values scatter about the glass's. Springs hindered gas molecules from forming while it was hot, and where there is Si they also hinder any O from bonding to C or H. The density is an input. So fast a quench leaves far more dangling bonds than a real film has, and the composition may really crystallise or unmix. VASP then calculated the cells in r²SCAN+rVV10 at one k-point, without spin. A cell counts as relaxed if no force is over 0.15 eV/Å. A learned potential proposes how the ions follow a strain or a field, and directions in which it slides are pinned. That can leave one cell's modulus a fifth too high. The moduli are Voigt's averages, an upper bound. Neighbours are counted within 0.4 Å of the sum of their covalent radii but not across four-membered rings, and their means are over the atoms other than hydrogen. The mean bond length averages each kind of bond's median, and leaves out bonds to hydrogen. The formation energy is from the elements' crystals and molecules, whose runs had their own cutoff and k-meshes, with no correction. The electrons' responses are plain r²SCAN's. The spectrum is of independent electrons on a finer mesh, with the empty bands raised by HSE06's shift. The index is at 633 nm, from ε∞ in a finite field, with that spectrum's dispersion. A defect's absorption can pull a cell's index below √ε∞.", "check_against_measurements": {"summary": "Against measurements on deposited films, at their measured densities, this method's mean error, and its root-mean-square error in a change, were: Young's modulus 15% high and 31% (9 cases, and 4 with no value); index 31% high and 76% (10 cases, and 7 with no value); dielectric constant κ 4% low and 23% (13 cases, and 1 with no value). Over amorphous materials of all sorts, they were 1% high and 2% for 50 bond lengths, and 1% high and 13% for 53 coordination numbers. The index did no better than predicting no change. No formation energy or thermal conductivity was compared.", "properties": {"Young's modulus": {"bar": "missed, with an error in a change of 31%, against a bar of 22% and 143% for predicting no change", "least_change_taken_as_resolved": "37%"}, "dielectric constant κ": {"bar": "missed, with an error in a change of 23%, against a bar of 15% and 40% for predicting no change", "least_change_taken_as_resolved": "27%"}, "mean bond length": {"bar": "missed, with an error in a change of 2.7% among films, against a bar of 2% and 22% for predicting no change", "least_change_taken_as_resolved": "4%"}, "mean coordination number": {"bar": "missed, with an error in a change of 13% (15% among films), against a bar of 10% and 69% for predicting no change", "least_change_taken_as_resolved": "17%"}}, "failed": {"refractive index": "an error in a change of 76%, against a bar of 3.5% and 18% for predicting no change"}}, "atoms_in_the_cell": {"C": 26, "H": 16, "Si": 71}, "density_g_per_cm3": 2.222, "youngs_modulus_gpa": 109.461, "mean_coordination": 3.959, "mean_bond_length_angstrom": 2.13, "formation_energy_ev_per_atom": 0.218, "pressure_gpa": -3.684, "bulk_modulus_gpa": 57.16, "shear_modulus_gpa": 46.349, "hse06_gap_between_levels_at_gamma_ev": 0.194, "failures": ["It gave no response to a field. Its gap in r²SCAN is under 0.25 eV, which is too narrow for a finite field."], "structure_from_the_learned_potential": {"cubic_cell_side_angstrom": 12.018, "positions_angstrom": {"C": [[7.723, 5.745, 9.66], [3.407, 6.625, 7.011], [5.992, 5.128, 7.204], [4.66, 9.478, 7.5], [8.266, 3.609, 11.772], [2.849, 6.17, 11.514], [1.101, 5.728, 8.805], [2.458, 8.454, 9.259], [0.08, 7.641, 10.992], [4.379, 7.334, 1.92], [5.116, 7.032, 9.554], [0.053, 5.635, 1.202], [6.698, 7.913, 12.014], [6.032, 5.222, 0.131], [8.586, 3.524, 8.376], [1.158, 3.59, 11.064], [3.967, 9.094, 11.518], [9.334, 6.712, 0.357], [10.619, 4.987, 10.396], [1.651, 8.391, 1.366], [3.761, 4.274, 9.209], [7.914, 4.785, 2.651], [6.241, 9.899, 9.734], [7.264, 7.841, 7.334], [4.157, 10.452, 2.101], [9.82, 7.872, 9.181]], "H": [[8.904, 0.878, 7.329], [6.915, 2.973, 4.435], [9.909, 0.503, 10.038], [7.865, 0.056, 9.216], [5.427, 9.079, 4.884], [2.149, 6.334, 3.178], [0.137, 3.718, 5.618], [0.431, 7.234, 5.318], [6.893, 11.193, 2.416], [2.074, 9.022, 6.571], [8.914, 9.766, 5.952], [8.667, 9.25, 1.36], [2.917, 8.456, 4.024], [4.278, 11.934, 11.861], [10.277, 11.665, 7.498], [3.898, 10.519, 3.16]], "Si": [[8.549, 6.818, 8.328], [11.637, 11.06, 7.445], [10.43, 6.795, 10.717], [9.725, 4.755, 7.38], [11.598, 9.866, 3.973], [5.562, 10.128, 5.964], [6.302, 3.363, 11.785], [4.936, 3.951, 6.136], [4.326, 6.23, 5.376], [2.728, 0.774, 5.251], [2.034, 2.769, 0.448], [2.91, 10.055, 10.273], [7.508, 6.443, 3.63], [11.6, 9.466, 11.456], [2.778, 1.229, 7.566], [7.966, 5.207, 0.805], [4.562, 5.771, 8.295], [5.379, 2.187, 1.647], [0.365, 11.681, 5.168], [4.27, 5.751, 0.853], [3.608, 3.686, 1.961], [3.605, 7.589, 10.49], [10.877, 1.114, 10.995], [11.578, 4.624, 8.83], [5.81, 9.478, 11.522], [3.384, 8.905, 1.251], [6.019, 1.802, 6.352], [0.708, 2.241, 2.685], [9.812, 6.787, 3.897], [9.458, 9.386, 10.299], [1.254, 6.917, 0.345], [7.725, 9.645, 6.843], [0.834, 7.572, 9.26], [11.184, 8.037, 5.424], [0.212, 2.52, 9.72], [12.008, 8.995, 1.784], [0.927, 11.423, 11.033], [9.849, 3.245, 5.503], [2.51, 2.89, 4.032], [11.985, 4.562, 2.755], [11.029, 1.489, 4.203], [5.06, 0.184, 4.893], [3.96, 0.122, 1.298], [1.931, 5.467, 7.091], [6.943, 4.378, 8.563], [8.89, 4.315, 10.137], [10.691, 6.924, 1.681], [5.87, 8.432, 8.548], [11.553, 4.317, 11.903], [8.336, 2.211, 7.014], [7.853, 10.594, 9.078], [9.643, 4.377, 3.463], [9.809, 2.654, 0.433], [7.222, 2.987, 2.982], [1.132, 4.619, 4.938], [4.966, 1.091, 8.375], [0.987, 0.456, 8.854], [3.101, 8.453, 7.49], [1.661, 0.596, 1.004], [3.351, 7.143, 3.471], [11.189, 8.565, 7.898], [5.25, 3.119, 9.668], [8.468, 8.358, 0.167], [6.202, 7.826, 1.929], [4.759, 10.784, 8.915], [9.326, 1.964, 2.623], [6.428, 6.476, 10.806], [2.27, 4.896, 10.202], [5.992, 10.175, 1.8], [6.524, 6.569, 6.046], [3.083, 3.514, 7.587]]}}, "structure_relaxed_by_dft": {"cubic_cell_side_angstrom": 12.018, "positions_angstrom": {"C": [[7.723, 5.742, 9.669], [3.404, 6.652, 7.016], [6.004, 5.146, 7.224], [4.639, 9.511, 7.522], [8.271, 3.607, 11.776], [2.853, 6.171, 11.511], [1.094, 5.747, 8.798], [2.447, 8.475, 9.274], [0.072, 7.659, 11.008], [4.378, 7.336, 1.942], [5.113, 7.045, 9.568], [0.052, 5.627, 1.193], [6.694, 7.903, 0.011], [6.025, 5.215, 0.132], [8.586, 3.528, 8.374], [1.153, 3.569, 11.029], [3.966, 9.112, 11.531], [9.323, 6.713, 0.372], [10.622, 4.992, 10.397], [1.661, 8.395, 1.376], [3.761, 4.281, 9.188], [7.905, 4.775, 2.657], [6.23, 9.916, 9.761], [7.252, 7.859, 7.358], [4.189, 10.466, 2.109], [9.826, 7.879, 9.172]], "H": [[8.881, 0.849, 7.316], [6.854, 2.957, 4.409], [9.868, 0.502, 9.944], [7.853, 0.075, 9.219], [5.425, 9.099, 4.891], [2.137, 6.328, 3.221], [0.195, 3.601, 5.633], [0.506, 7.15, 5.52], [6.94, 11.165, 2.434], [2.037, 9.053, 6.593], [8.915, 9.791, 5.975], [8.654, 9.28, 1.346], [2.895, 8.466, 4.025], [4.287, 11.931, 11.814], [10.296, 11.684, 7.489], [3.902, 10.545, 3.165]], "Si": [[8.535, 6.838, 8.342], [11.655, 11.066, 7.439], [10.422, 6.791, 10.726], [9.709, 4.804, 7.366], [11.887, 9.731, 3.988], [5.575, 10.129, 5.981], [6.306, 3.352, 11.767], [4.955, 3.973, 6.133], [4.349, 6.273, 5.394], [2.733, 0.788, 5.201], [1.958, 2.781, 0.471], [2.891, 10.07, 10.303], [7.568, 6.428, 3.648], [11.572, 9.507, 11.438], [2.796, 1.261, 7.523], [7.956, 5.21, 0.81], [4.568, 5.796, 8.305], [5.373, 2.17, 1.607], [0.389, 11.697, 5.163], [4.264, 5.757, 0.864], [3.595, 3.674, 1.931], [3.6, 7.605, 10.501], [10.814, 1.162, 10.889], [11.562, 4.659, 8.813], [5.815, 9.482, 11.55], [3.403, 8.911, 1.262], [6.027, 1.83, 6.361], [0.649, 2.191, 2.633], [9.915, 6.717, 3.915], [9.454, 9.388, 10.299], [1.264, 6.913, 0.349], [7.73, 9.662, 6.87], [0.826, 7.585, 9.27], [11.263, 7.97, 5.468], [0.199, 2.54, 9.641], [11.992, 8.991, 1.729], [0.886, 11.479, 11.035], [9.783, 3.28, 5.486], [2.482, 2.868, 3.951], [11.953, 4.598, 2.77], [10.99, 1.497, 4.22], [5.072, 0.186, 4.952], [3.978, 0.119, 1.259], [1.922, 5.496, 7.081], [6.942, 4.381, 8.574], [8.892, 4.32, 10.143], [10.695, 6.928, 1.67], [5.857, 8.452, 8.57], [11.55, 4.299, 11.892], [8.333, 2.199, 7.024], [7.84, 10.61, 9.099], [9.62, 4.195, 3.352], [9.8, 2.614, 0.441], [7.191, 2.978, 2.963], [1.131, 4.562, 4.951], [4.969, 1.085, 8.372], [1.023, 0.49, 8.815], [3.083, 8.478, 7.498], [1.668, 0.573, 1.04], [3.347, 7.144, 3.496], [11.2, 8.579, 7.905], [5.236, 3.11, 9.657], [8.461, 8.366, 0.167], [6.218, 7.807, 1.95], [4.747, 10.814, 8.94], [9.258, 1.839, 2.595], [6.426, 6.471, 10.809], [2.271, 4.9, 10.193], [6.029, 10.158, 1.828], [6.54, 6.577, 6.057], [3.088, 3.544, 7.545]]}}, "run_times": ["melt and quenches on learned NEPs in LAMMPS, and an anneal on PET-MAD-S 1.6, 6 runs (113 to 114 atoms): 3,546 to 5,545 s each on 4 vCPUs (AMD EPYC, Intel Xeon).", "r²SCAN+rVV10 relaxation in VASP, 6 runs (113 to 114 atoms): 397 to 948 s each on 16 vCPUs (AMD EPYC, Intel Xeon).", "r²SCAN response to a field in VASP, with no result, 2 runs: 58 to 70 s each on 16 vCPUs (Intel Xeon).", "r²SCAN+rVV10 elastic constants in VASP, 6 runs (113 to 114 atoms): 725 to 1,796 s each on 16 vCPUs (AMD EPYC, Intel Xeon).", "HSE06 levels in VASP, 4 runs (113 to 114 atoms): 88 to 147 s each on 16 vCPUs (AMD EPYC, Intel Xeon).", "r²SCAN optical spectrum in VASP, 4 runs (113 to 114 atoms): 326 to 613 s each on 16 vCPUs (AMD EPYC, Intel Xeon).", "r²SCAN response to a field in VASP, 2 runs (113 to 114 atoms): 1,040 to 1,189 s each on 16 vCPUs (AMD EPYC, Intel Xeon).", "r²SCAN+rVV10 force constants in VASP, 2 runs (113 to 114 atoms): 672 to 820 s each on 16 vCPUs (AMD EPYC)."]}